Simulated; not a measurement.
{"material": "ZnO with Sr on 8.33% of the cation sites, stress-free", "series": ["ZnO with 4 X on cation sites, in a cell of 48 formula units, stress-free: the element X changes", "ZnO with n Sr on cation sites, in a cell of 48 formula units, stress-free: the number n changes"], "method": "Plane-wave PAW DFT in our DFT code, with static nuclei, in a neutral periodic cell of 48 formula units, Zn44Sr4O48. Structures were searched with the learned potential PET-MAD, which also proposed the steps, and relaxed on r²SCAN+rVV10's forces at the k-point (¼, ¼, ¼). Values in r²SCAN, PBEsol and LDA are each relaxed again in that functional, on its own lattice, and HSE06's are single points on the r²SCAN+rVV10 structures. Energies, gaps and charges are taken on four k-points that include Γ, after a search for lower electronic states, which also tries spin in the main method, and in the others if the gap is narrow. A gap is between the last filled and the first empty level there, a defect's included. The smooth cutoff is centred at 570 eV, or 510 eV in HSE06. The cell's size and c/a are free, and it keeps its hexagonal shape. The cations are in one fixed quasi-random arrangement. Coordinations are Hoppe's effective ones, with their weighted bond lengths. The dopants' and vacancies' sites aren't searched again in the reversed state, so it can differ in energy. Uniform reversal is a climbing elastic band on which the columns of atoms along c are held in step. The atoms are otherwise free. A barrier is its top over the starting state. That top wasn't tested for a second unstable direction, so a lower way may lie beside it. The polarisation is half the charge that a reversal moves along c, by Berry phases. Those phases, and the images' and the reversed state's energies, are at (¼, ¼, ¼). The steepest slope is the field along c at which the band's own path would run downhill throughout. Nothing is relaxed in a field, so it only estimates the intrinsic coercive field. Real films switch by nuclei and moving walls, at lower fields. The free path holds no atoms, and its barrier depends on the cell's size. It was searched with PET-MAD, on which its way between the saddles rests. The other methods have only the saddle that is highest in the main one.", "known_errors": ["The checks against measurements give mean differences, for r²SCAN+rVV10 unless another method is named. Our marks were set beforehand. A value's is in brackets, and changes between compositions or stresses have to be within 50% of their size, with 80% going the right way.", "The polarisation, against the remanent one of AlScN, AlBN, AlYN, AlGdN, GaScN and ZnMgO films: 7% off on 15 values (mark 10%); the changes are 37% off; 6 of 6 go the right way. This met our marks.", "The steepest slope of a uniform reversal's energy against its polarisation, in stress-free cells, against alloy films' coercive fields: 4.0 times as large on 9 values (mark 50%). This missed our marks. In clamped AlScN it's 6 times. Films switch by nuclei and moving walls.", "That slope's relative changes, against those of coercive fields: the changes are 39% off; 12 of 14 go the right way. This met our marks.", "Barriers have no measured values. Other dopants weren't checked, nor the effects of vacancies.", "VASP's r²SCAN+rVV10 differs by 1% on 6 barriers (of 228 meV per formula unit on average).", "In undoped crystals, on 24 barriers (of 409 meV per formula unit on average), the differences from the RPA are 3% for r²SCAN+rVV10, 4% for r²SCAN, 8% for PBEsol, 4% for LDA and 2% for HSE06.", "The free path is searched twice, the second time harder, and the lower sound one is kept. ", "Our DFT code warns that the Berry phases' mesh is coarse, but 2×2×4 k-points changed 7 polarisations by 0.2% at most.", "Another quasi-random arrangement of the dopants changed 12 uniform barriers by 4% on average, and 19 meV per formula unit at most."], "starting_state": {"r²SCAN+rVV10": {"a_A": 3.286, "c_A": 5.242, "c_over_a": 1.595, "mean_u": 0.3827, "least_and_most_buckling_of_a_column_A": [0.42, 0.68], "volume_per_cation_site_A3": 24.51, "by_element": {"Zn": {"coordination": 4.0, "bond_A": 1.973, "bader_charge_e": 1.28}, "Sr": {"coordination": 4.1, "bond_A": 2.341, "bader_charge_e": 1.55}, "O": {"coordination": 3.8, "bond_A": 1.979, "bader_charge_e": -1.3}}}, "gap_eV": {"r²SCAN+rVV10": 1.39, "HSE06": 2.71}}, "uniform_reversal": {"by the layered hexagonal structure": {"motion": "Each buckled layer flattens, and buckles the other way.", "barrier_meV_per_formula_unit": {"r²SCAN+rVV10": 118.3, "r²SCAN": 127.7, "PBEsol": 125.6, "LDA": 128.7, "HSE06": 137.6}, "polarisation_uC_per_cm2": {"r²SCAN+rVV10": 80.3, "r²SCAN": 79.8, "PBEsol": 80.5, "LDA": 82.9}, "steepest_slope_as_a_field_there_and_back_MV_per_cm": {"r²SCAN+rVV10": [18.3, 18.2], "r²SCAN": [19.4, 19.3], "PBEsol": [19.9, 19.5], "LDA": [20.0, 20.6]}, "reversed_state's_energy_meV_per_formula_unit": {"r²SCAN+rVV10": 0.4, "r²SCAN": 0.4, "PBEsol": 0.3, "LDA": 0.4}, "r²SCAN+rVV10": {"anions'_mean_travel_against_the_cations_A": 1.228, "effective_charge_of_an_anion_over_that_travel_e": -2.0, "images": {"charge_switched_uC_per_cm2": [0.0, 5.8, 13.4, 23.2, 36.5, 55.1, 80.1, 104.9, 123.9, 137.3, 147.2, 154.8, 160.6], "energy_meV_per_formula_unit": [0.0, 6.0, 24.5, 51.6, 82.2, 108.2, 118.6, 108.7, 83.1, 52.8, 25.5, 6.8, 0.4], "largest_force_left_eV_per_A": 0.03}}, "top": {"r²SCAN+rVV10": {"a_A": 3.468, "c_A": 4.541, "c_over_a": 1.309, "mean_u": 0.4996, "least_and_most_buckling_of_a_column_A": [-0.01, 0.01], "volume_per_cation_site_A3": 23.65, "by_element": {"Zn": {"coordination": 4.2, "bond_A": 2.021, "bader_charge_e": 1.3}, "Sr": {"coordination": 4.9, "bond_A": 2.346, "bader_charge_e": 1.53}, "O": {"coordination": 4.1, "bond_A": 2.03, "bader_charge_e": -1.32}}}, "gap_eV": {"r²SCAN+rVV10": 1.54, "HSE06": 2.8}}}}, "lowest_free_path_found": {"search": "PET-MAD relaxed 10 paths, towards 1 reversed state. The one that was kept, by its r²SCAN+rVV10 top, began as the route by the layered hexagonal structure, taken by single columns. It has 21 high summits in PET-MAD, of which r²SCAN+rVV10 refined 1.", "barrier_meV_per_formula_unit": {"r²SCAN+rVV10": 53.7, "r²SCAN": 49.3, "PBEsol": 47.8, "LDA": 54.2, "HSE06": 44.6}, "r²SCAN+rVV10": {"barrier_eV_per_cell": 2.58, "barrier_over_the_lowest_uniform_one": 0.45, "columns_at_the_top": {"under a fifth of the way": 7, "on their way": 1, "over four fifths of the way": 16}}, "top": {"r²SCAN+rVV10": {"a_A": 3.311, "c_A": 5.254, "c_over_a": 1.587, "mean_u": 0.5412, "least_and_most_buckling_of_a_column_A": [-0.68, 0.68], "volume_per_cation_site_A3": 24.94, "by_element": {"Zn": {"coordination": 3.9, "bond_A": 1.969, "bader_charge_e": 1.28}, "Sr": {"coordination": 4.3, "bond_A": 2.361, "bader_charge_e": 1.55}, "O": {"coordination": 3.7, "bond_A": 1.975, "bader_charge_e": -1.3}}}, "gap_eV": {"r²SCAN+rVV10": 1.4, "HSE06": 2.72}}}, "changes": {"from": "ZnO, stress-free", "the barrier to uniform reversal by the layered hexagonal structure, in meV per formula unit": {"r²SCAN+rVV10": 10.7, "r²SCAN": 8.9, "PBEsol": 3.9, "LDA": 4.3, "HSE06": 6.4, "methods_agree_on_the_sign": "yes"}, "the barrier on the lowest free path found, in meV per formula unit": {"r²SCAN+rVV10": -13.2, "r²SCAN": -12.6, "PBEsol": -12.0, "LDA": -13.0, "HSE06": -11.1, "methods_agree_on_the_sign": "yes"}, "the polarisation that reverses by the layered hexagonal structure, in μC/cm²": {"r²SCAN+rVV10": -5.1, "r²SCAN": -5.1, "PBEsol": -5.1, "LDA": -5.4, "methods_agree_on_the_sign": "yes"}}, "r²SCAN+rVV10_structure_at_the_top_by_the_layered_hexagonal_structure": {"cell_A": [[10.404, 0.0, 0.0], [0.0, 12.014, 0.0], [0.0, 0.0, 9.083]], "fractional_positions": {"Zn": "0.9991 0.0031 0.9707; 0.1643 0.2507 0.9708; 0.0025 0.1681 0.2186; 0.1594 0.4162 0.2118; 0.9924 0.0036 0.4706; 0.1595 0.2506 0.4704; 0.0003 0.1680 0.7228; 0.1565 0.4153 0.7278; 0.9972 0.5002 0.9704; 0.1614 0.7505 0.9703; 0.0035 0.6647 0.2192; 0.1591 0.9148 0.2127; 0.9896 0.4998 0.4709; 0.1557 0.7509 0.4717; 0.9995 0.6637 0.7235; 0.1579 0.9156 0.7282; 0.3301 0.9988 0.9705; 0.5026 0.2400 0.9782; 0.3290 0.1704 0.2115; 0.5043 0.4073 0.2141; 0.5086 0.2422 0.4620; 0.3282 0.1637 0.7304; 0.3280 0.5031 0.9737; 0.4975 0.7541 0.9626; 0.3269 0.6746 0.2106; 0.5009 0.9241 0.2110; 0.5034 0.7532 0.4820; 0.3264 0.6774 0.7305; 0.5055 0.9183 0.7302; 0.6714 0.9992 0.9700; 0.8349 0.2476 0.9711; 0.6720 0.1634 0.2180; 0.8387 0.4083 0.2170; 0.6766 0.9999 0.4715; 0.8348 0.2481 0.4698; 0.6744 0.1584 0.7224; 0.8397 0.4123 0.7241; 0.6736 0.4974 0.9706; 0.8393 0.7538 0.9653; 0.8394 0.9229 0.2197; 0.6777 0.4974 0.4712; 0.8404 0.7536 0.4788; 0.6728 0.6706 0.7248; 0.8382 0.9177 0.7229", "Sr": "0.3319 0.9990 0.4704; 0.5008 0.4081 0.7234; 0.3278 0.5048 0.4663; 0.6672 0.6712 0.2216", "O": "0.0014 0.0065 0.2149; 0.1646 0.2508 0.2147; 0.9992 0.1651 0.4747; 0.1387 0.4081 0.4646; 0.9998 0.0038 0.7264; 0.1666 0.2510 0.7257; 0.9996 0.1679 0.9663; 0.1617 0.4156 0.9760; 0.9960 0.5016 0.2156; 0.1625 0.7502 0.2148; 0.9981 0.6613 0.4751; 0.1379 0.9083 0.4668; 0.9980 0.4999 0.7253; 0.1590 0.7533 0.7272; 0.9976 0.6649 0.9672; 0.1615 0.9160 0.9745; 0.3295 0.0027 0.2043; 0.5012 0.2393 0.2147; 0.3321 0.1935 0.4701; 0.5244 0.4058 0.4523; 0.3280 0.9953 0.7370; 0.5029 0.2166 0.7230; 0.3303 0.1684 0.9711; 0.4993 0.4117 0.9840; 0.3306 0.5042 0.2038; 0.4764 0.7662 0.2151; 0.3305 0.6967 0.4754; 0.5273 0.9101 0.4756; 0.3083 0.5123 0.7371; 0.4993 0.7508 0.7281; 0.3313 0.6718 0.9674; 0.5028 0.9205 0.9650; 0.6697 0.9980 0.2141; 0.8374 0.2451 0.2235; 0.6724 0.1622 0.4648; 0.8336 0.4117 0.4709; 0.6732 0.9963 0.7277; 0.8328 0.2478 0.7174; 0.6722 0.1652 0.9753; 0.8378 0.4106 0.9698; 0.6730 0.4796 0.2081; 0.8597 0.7642 0.2260; 0.6683 0.6633 0.4875; 0.8352 0.9171 0.4728; 0.6898 0.5075 0.7319; 0.8396 0.7541 0.7171; 0.6696 0.6708 0.9573; 0.8363 0.9168 0.9696"}}, "run_times": ["one route's r²SCAN+rVV10 relaxations and elastic bands in our DFT code, with starts and steps from PET-MAD (96 atoms): 755 s on 8 vCPUs (Intel Xeon).", "a search for paths with PET-MAD, and its r²SCAN+rVV10 saddles in our DFT code, 2 runs (96 atoms): 1,763 to 7,121 s each on 16 vCPUs (Intel Xeon).", "r²SCAN+rVV10 single points in our DFT code, with a search for lower electronic states and Bader charges (96 atoms): 659 s on 8 vCPUs (AMD EPYC).", "the phases, bands and saddle relaxed again in r²SCAN, in our DFT code, with steps from PET-MAD (96 atoms): 750 s on 8 vCPUs (Intel Xeon).", "r²SCAN single points in our DFT code, with a search for lower electronic states (96 atoms): 244 s on 8 vCPUs (Intel Xeon).", "the phases, bands and saddle relaxed again in PBEsol, in our DFT code, with steps from PET-MAD (96 atoms): 442 s on 8 vCPUs (Intel Xeon).", "PBEsol single points in our DFT code, with a search for lower electronic states (96 atoms): 301 s on 8 vCPUs (Intel Xeon).", "the phases, bands and saddle relaxed again in LDA, in our DFT code, with steps from PET-MAD (96 atoms): 442 s on 8 vCPUs (Intel Xeon).", "LDA single points in our DFT code, with a search for lower electronic states (96 atoms): 282 s on 8 vCPUs (Intel Xeon).", "HSE06 single points in our DFT code, with a search for lower electronic states (96 atoms): 40 s on one H100.", "r²SCAN+rVV10 single points in our DFT code, with a search for lower electronic states and Berry phases (96 atoms): 386 s on 8 vCPUs (AMD EPYC 9755).", "r²SCAN single points in our DFT code, with a search for lower electronic states and Berry phases (96 atoms): 216 s on 8 vCPUs (AMD EPYC).", "PBEsol single points in our DFT code, with a search for lower electronic states and Berry phases (96 atoms): 148 s on 8 vCPUs (AMD EPYC).", "LDA single points in our DFT code, with a search for lower electronic states and Berry phases (96 atoms): 170 s on 8 vCPUs (AMD EPYC)."]}